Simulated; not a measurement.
{"formula": "Hf3Fe2Co7", "space_group": "R-3m", "property": "relaxed structure and formation energy", "method": {"name": "r²SCAN", "program": "dft", "known_error": "On magnetic metals in our tests, it missed measured formation enthalpies by 0.08 eV per atom and volumes by 2% on average. Its competing phases and elements may have used any of our builds. Put on one zero, their energies agreed within 0.13 meV per atom in nine of ten, but about one magnetic run in fifty ended in another state."}, "notes": ["A learned potential took the relaxation's first steps, and DFT finished it. No distortion of lower symmetry was looked for, except any that an order of spins or orbitals brings, so the crystal may be unstable against one.", "The values with spin–orbit coupling rest on a further run, with no atom moved and the spins started along c. All the others leave it out.", "The hull is built from a list of measured and predicted phases of these elements, in the same method. Most of those were relaxed by a learned potential and then loosely by DFT, which in a few left the potential's cell as it was.", "In our tests the cohesive energies of 22 transition metals missed by 0.4 eV per atom on average, and a compound carries its elements' errors in proportion.", "The states at the Fermi level are averaged over about 0.1 eV.", "A label such as Hf1 counts that element's sites, in the structure's order.", "The formation energy is relative to hcp Hf, ferromagnetic bcc Fe and ferromagnetic fcc Co (lower in r²SCAN than its usual form).", "Our list of phases has no other structure of this formula, so none was compared.", "r²SCAN puts the magnetic metals Cr, Fe and Co too low in energy beside many of their compounds, so one that has been made can seem unstable, most of all where that element is among its competing phases. In our tests, the formation energies of CoSb, Co₂P, Zr₂Co, HfCo₂, FeGe, FeSi and Cr₃Si lay about 0.1 to 0.2 eV per atom above measured ones, but those of Pt's alloys with Cr or Fe (CrPt₃, FePt, FePt₃ and Fe₃Pt) lay about as far below.", "r²SCAN can give a metal moments that are too large, or that the real one lacks, and can choose the wrong order."], "values": {"formation_energy_eV_per_atom": -0.202, "energy_above_hull_meV_per_atom": 89, "cohesive_energy_eV_per_atom": 5.33, "band_gap_eV": 0.0, "states_at_fermi_level_per_eV_per_atom": 0.99, "unenhanced_sommerfeld_coefficient_mJ_per_K2_per_mol_of_atoms": 2.34, "density_g_per_cm3": 11.04, "volume_Å3_per_atom": 13.28, "magnetic_order": "ferromagnetic", "kind_of_order_is_decided_in_this_method": true, "net_moment_μB_per_formula_unit": 13.13, "formation_energy_with_spin_orbit_eV_per_atom": -0.205, "band_gap_with_spin_orbit_eV": 0.0, "states_at_fermi_level_with_spin_orbit_per_eV_per_atom": 0.98, "dimensions_of_bonding": 3, "is_polar": false, "nearest_neighbours_Å": {"Co–Co": 2.38, "Fe–Co": 2.4, "Hf–Co": 2.77, "Hf–Fe": 2.82}, "neighbours": {"Hf1": "6 Fe at 2.82 Å, 12 Co at 3.13 Å and 2 Hf at 3.27 Å", "Hf2": "12 Co (6 at 2.77, 3 at 2.87 and 3 at 2.88 Å) and 4 Hf (3 at 3.06 and 1 at 3.27 Å)", "Fe": "6 Co (3 at 2.40 and 3 at 2.42 Å), 3 Hf at 2.82 Å and 3 Fe at 2.82 Å", "Co1": "6 Co at 2.38 Å and 6 Hf at 2.88 Å [icosahedron]", "Co2": "5 Co (1 at 2.38, 2 at 2.41 and 2 at 2.47 Å), 2 Fe at 2.40 and 2.42 Å and 5 Hf (2 at 2.77, 1 at 2.87 and 2 at 3.13 Å) [icosahedron]"}, "lowest_mixture_of_other_formulas": [{"formula": "HfCo", "space_group": "Pm-3m", "share_of_atoms": 0.382, "formation_energy_eV_per_atom": -0.412, "structure_is_from": "the Materials Project"}, {"formula": "FeCo", "space_group": "Pm-3m", "share_of_atoms": 0.333, "formation_energy_eV_per_atom": -0.219, "structure_is_from": "the Materials Project"}, {"formula": "Hf6Co23", "space_group": "Fm-3m", "share_of_atoms": 0.284, "formation_energy_eV_per_atom": -0.211, "structure_is_from": "the Materials Project"}], "energy_above_that_mixture_meV_per_atom": 89}, "structure": {"cell": {"a": 4.876, "c": 23.219}, "sites": [["Hf", "3a", 0, 0, 0], ["Hf", "6c", 0, 0, 0.1408], ["Fe", "6c", 0, 0, 0.3343], ["Co", "3b", 0, 0, 0.5], ["Co", "18h", 0.1646, 0.8354, 0.249]], "relaxed_in": "r²SCAN", "before_relaxation": {"source": "a calculated one from the Alexandria database", "space_group": "R-3m", "cell": {"a": 4.837, "c": 23.533}, "sites": [["Hf", "3a", 0, 0, 0], ["Hf", "6c", 0, 0, 0.139], ["Fe", "6c", 0, 0, 0.3353], ["Co", "3b", 0, 0, 0.5], ["Co", "18h", 0.1633, 0.8367, 0.2493]]}}, "notes_on_the_results": {"notes": ["The relaxed crystal is itself among the listed phases, one from Alexandria."]}, "run_times": {"relaxation_and_ground_state": ["The learned potential PET-OMat, first guess at the structure, which DFT may not use (12 atoms): 5 s on 4 vCPUs (AMD EPYC).", "r²SCAN single point, 2 runs (12 atoms, spin-polarised): 29 s (64 k-points) and 63 s (256 k-points, light settings) on 4 vCPUs (Intel Xeon).", "r²SCAN relaxation, 5 runs (spin-polarised): from 14 s (12 atoms, 256 k-points, 2 steps) to 70 s (24 atoms, 120 k-points, 6 steps) on 16 vCPUs (Intel Xeon), summing to 3.9 min.", "r²SCAN single point, 7 runs (12 atoms, 256 k-points, light settings): from 12 s to 49 s (spin-polarised) on 4 vCPUs (Intel Xeon), summing to 4.1 min.", "r²SCAN single point, 8 runs (spin-polarised): from 16 s to 2.6 min (both of those: 24 atoms, 128 k-points, light settings) on 16 vCPUs, summing to 7.9 min.", "r²SCAN single point with band energies (12 atoms, 675 k-points, bands at 154 k-points, spin-polarised): 37 s on 16 vCPUs (Intel Xeon).", "r²SCAN single point with density of states (12 atoms, 108 k-points, 864-point k-mesh for the density of states, spin-polarised): 11 s on 16 vCPUs (Intel Xeon).", "r²SCAN+SOC single point with density of states (12 atoms, 108 k-points, 864-point k-mesh for the density of states): 46 s on 16 vCPUs (Intel Xeon).", "Together these used 3.9 vCPU-hours."]}}